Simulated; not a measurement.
{"formula": "ZnO", "space_group": "P6_3mc", "property": "point defect", "of": {"defect": "La on Zn's site"}, "method": {"name": "HSE06 supercell at one k-point, with the atoms relaxed from where r²SCAN left them after a search in PBEsol, and corrected for its size, with r²SCAN's changes of energy in a larger supercell of 140 atoms", "program": "VASP 6.6.1, with our DFT code for the band gap and the permittivities, and pydefect 0.10.1 for the correction", "known_error": "Twenty donors' levels were 0.13 eV from measured ones on average, but the eight deeper than 0.1 eV were 0.3 off and the worst 1.2; those tests had no larger supercell and no relaxation in the hybrid. This method failed a later check on impurities of many sorts, though it would have passed without the cases in Ge. It missed 11 of 52 measured levels, and we allowed at most a fifth. With each missed one put at a band edge, it was off by 17% of the gap on average, and a guess of mid-gap by 24%. That leaves out 54 more, which it hadn't settled or hadn't been run for. Of the 33 in hosts other than Ge it missed 2, and was off by 9%, against that guess's 24%."}, "notes": ["Charges from +1 to −1 were calculated, in a supercell of 72 atoms whose images lie 9.7 Å apart. There, at one mean-value k-point, away from Γ, VASP relaxed ten defect structures with PBEsol, and then, with r²SCAN, the best at each charge that the defect held. A relaxation stops, often at its first step in the second functional, once it is predicted to gain under 4 meV more in the first or 8 meV in the second, and that gain is counted. One that runs out of steps may have up to 50 meV left. The size correction (after Kumagai and Oba) uses a static permittivity of 8.8 to 9.7 by axis.", "Only the nearest neighbours are listed, so longer bonds may be left out.", "The remaining notes are on the crystal's structure and ground state.", "The gap of an oxide of Zn, Cd, In or tetravalent Sn in r²SCAN is often half the real one."], "caution": "Some of these results are doubtful; see the notes after them.", "structure": {"cell": {"a": 3.235, "c": 5.212}, "sites": [["Zn", "2b", "1/3", "2/3", 0], ["O", "2b", "1/3", "2/3", 0.3795]], "relaxed_in": "r²SCAN", "starting_structure": "a measured one from the Crystallography Open Database"}, "values": {"host_band_gap_eV": 2.53, "stable_charges": [1, 0], "further_charges_may_be_stable": true, "transition_levels": [{"charges": "+1/0", "above_valence_band_eV": 2.49, "below_conduction_band_eV": 0.03, "kind": "shallow donor"}]}, "ground_state": {"method": "r²SCAN", "program": "our DFT code", "energy_above_hull_meV_per_atom": 0, "magnetic_order": "none"}, "notes_on_the_results": {"notes": ["VASP then relaxed the perfect cell and two of the defect's structures in HSE06, on the same lattice. The perfect cell's atoms hardly moved. The valence-band top is the perfect cell's highest level, moved by r²SCAN's step from its k-point to the true top, and the gap of 2.5 eV is HSE06's by our DFT code.", "With r²SCAN, VASP also relaxed the states that are stable or nearly so in a larger supercell, of 140 atoms whose images lie 12.4 Å apart, and corrected them likewise. That changed their energies by −0.13 eV at +1. HSE06 wasn't run in that cell, and its energies at those charges are given the same changes.", "As the Fermi level rises through the gap, the defect's charge goes from +1 to 0. (+1/0) is shallow: no deeper state of its electron was found, and a hydrogen-like model with a calculated band mass of 0.2 free-electron masses binds it by roughly 0.034 eV. No negative state was found to be stable in the gap.", "Counting from the valence-band top, the study from r²SCAN's energies, in the same gap, has (+1/0) shallow, about 0.034 eV from the conduction-band bottom by a hydrogen-like model.", "At a charge of +1, it has 4 O at 2.22 to 2.27 Å, where Zn had 4 O at 1.97 Å.", "In HSE06 some of the charge is in a band at a charge of 0, so that state is left out.", "The defect's own relaxation in HSE06 gained 0.04 eV at +1.", "Where La has a partly filled d or f shell, its levels are less sure, since its starting structures and spins come from semilocal functionals, and a hybrid too can misplace such a shell. At a charge of −1 the extra electrons spread widely from each of the search's usual starting structures that settled in PBEsol, whose conduction band lies too low. So four distorted starting structures were relaxed again at a k-point where that band lies 1.32 eV higher. None gave a settled structure with those electrons localised in the gap. A DX centre isn't ruled out.", "These further numbers aren't settled. A state at a charge of 0 isn't counted, since some of the charge is in a band. If it is counted, then by HSE06's own states, at +1 and 0, (+1/0) lies 0.68 eV inside the conduction band. The energy of so spread an electron depends on the cell. At its one k-point, the perfect crystal's lowest empty level lies 0.88 eV above the conduction-band bottom, and the electron gains up to 0.15 eV by exchange with itself.", "A shallow level's depth isn't the hybrid's own, since the model takes its mass and permittivity from the study in r²SCAN. HSE06 often makes so wide a gap too narrow, by a few tenths of an eV or, in the widest, by over 2 eV, so levels may lie further from one edge or both than is given, and one just inside the true gap may be missed.", "The functionals r²SCAN, HSE06 and DD-RSH-CAM agree that this defect can turn positive (a donor level), and that it is stable at a charge of +1 and 0. A level counts here however deep it is, and needn't dope the crystal. Further charges may be stable in each. The one level that can be compared is (+1/0): r²SCAN, HSE06 and DD-RSH-CAM make it shallow by the same hydrogen-like model, and differ by 1% of the gap. These results aren't independent: each hybrid starts from r²SCAN's structures and spins and tries no other charge, and r²SCAN takes HSE06's band edges.", "Across a series of dopants on Zn's site in this crystal, r²SCAN and HSE06 mostly agree on the trend of the levels that both give as values. Among 14 dopants, 63 pairs of those levels have the same charges and lie at least 5% of the gap apart in some functional, and both put 62 of these pairs in the same order. That leaves out any level that one of them doesn't settle, on which they may agree less. On whether a dopant can turn positive, negative, both or neither anywhere in the gap, they agree for 13 of the 13 whose stable charges both give. DD-RSH-CAM has too few of those levels to be compared."]}, "run_times": {"this_property": ["Our DFT code, r²SCAN single point (4 atoms, 245 k-points): 4 s on 4 vCPUs (Intel Xeon Platinum 8488C).", "Our DFT code, HSE06 single point with band energies (4 atoms, 405 k-points, bands at 1 k-point): 16 s on 16 vCPUs (AMD EPYC).", "Our DFT code, r²SCAN single point with band energies (4 atoms, 486 k-points, bands at 4 k-points): 6 s on 4 vCPUs (Intel Xeon Platinum 8488C).", "Our DFT code, r²SCAN DFPT Γ-point phonons, permittivity and Born charges with their ground state (4 atoms, 600 k-points, further k-points of its own for the field's response): 44 s on 4 vCPUs (Intel Xeon).", "pydefect, finite-size charge corrections, 11 runs: 2 s each on 4 vCPUs, summing to 22 s.", "Its runs, timed or not, include those on the perfect crystal, and the semilocal search for the defect's structures."]}}